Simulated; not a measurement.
{"formula": "In4SbAs3", "space_group": "P-43m", "property": "a calculation that gave no result", "of": {"calculation": "the Boltzmann equation for a metal", "settings": {"spin-orbit": true, "functional": "PBEsol"}}, "method": {"name": "An attempt at harmonic phonons and their coupling to the electrons by linear response in PBEsol, with spin–orbit coupling, and then at the Boltzmann equation", "program": "dft"}, "caution": "The crystal's structure or ground state is in some doubt; see the notes after the results.", "structure": {"cell": {"a": 6.195}, "sites": [["In", "4e", 0.2582, 0.2582, 0.2582], ["Sb", "1a", 0, 0, 0], ["As", "3c", 0, 0.5, 0.5]], "relaxed_in": "r²SCAN+rVV10", "starting_structure": "an ordered model of a disordered alloy, made by putting other elements into a structure from the Materials Project or the Crystallography Open Database and relaxing it with the learned potential PET-OMat"}, "ground_state": {"method": "r²SCAN+rVV10", "program": "dft", "energy_above_hull_meV_per_atom": 18, "magnetic_order": "none"}, "notes_on_the_results": {"notes": ["No value is given. The calculation couldn't be completed. There were 2 runs, in which the phonons' mesh, the k-points and the Fermi surface's mesh stood for supercells of the following widths. At 12, 37 and 87 Å, the run couldn't be completed. The run at 19, 37 and 99 Å was the last, and gave no result either. The run wasn't on the structure given, but on the one to which it relaxes again in PBEsol without dispersion forces or spin–orbit coupling.", "The remaining notes are on the crystal's structure and ground state.", "The ground state's bands, in r²SCAN+rVV10, touch or overlap only slightly, and that functional can close a real gap."]}, "run_times": {"this_calculation": ["PBEsol single point, 2 runs (8 atoms): 9 s (54 k-points) and 10 s (500 k-points) on 4 vCPUs.", "PBEsol relaxation (8 atoms, 256 k-points, 3 steps): 10 s on 4 vCPUs (AMD EPYC).", "PBEsol+SOC DFPT electron–phonon coupling with its ground state, Boltzmann resistivity and Eliashberg equations, stopped by an error, 2 runs (8 atoms, 6×6×6 k-mesh): 29 min (2×2×2 q-mesh) and 2.5 h (3×3×3 q-mesh) on 60 vCPUs.", "Together these used 178 vCPU-hours."]}}